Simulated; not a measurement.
{"formula": "Tb4Fe3B6", "space_group": "C2/m", "property": "orbital make-up of the electronic states", "method": {"name": "r²SCAN, with Löwdin's projections of the states", "program": "our DFT code", "known_error": "In our tests on 61 crystals, our DFT code and VASP agreed within 0.05 eV on a centre and 1 point on a share nine times in ten, but another choice of orbitals often changes a share by 10 to 60% of itself, and typically moves a centre by 0.1 eV, or by 0.3 for an early metal's d and 0.7 for a metal's p."}, "notes": ["Our DFT code projects the states on free atoms' orbitals, made orthogonal by Löwdin's method, and our own script averages over energy, so counts and shares are approximate.", "A shell's centre is the mean energy of the middle 80% of its filled states, over all its element's atoms, and its marks are the means around their 10% and 90% points. Its count includes its share of the bonds, so a formally empty shell has one too.", "Energies are from the Fermi level, and states are counted down to −12 eV, or −17 for Tb 5d and B 2p. A shell may have gaps between its marks, so its centre is a mean and needn't be a level. Weight in a distant band can pull a mark far out, and the centre too.", "Densities of states are of both spins, and are converged to about 5%, except beside narrow peaks and in dips. Those at the Fermi level are averaged over about 0.1 eV, so beside a steep edge they take in its tail.", "The rest of the states lies in shells that aren't named, such as most elements' outer s, or in no orbital, as between the atoms. Most metals' empty p shells aren't projected on, so their neighbours' counts and shares take in part of that weight.", "The d shell of Tb is wide enough to take in part of the neighbours' states, so its weight in the filled states and at the Fermi level can be too high.", "The remaining notes are on the crystal's structure and ground state.", "Tb is calculated as trivalent, with its 4f electrons held in the core, so their moment and levels are left out. Its PAW file is pslibrary's, regenerated with an added f projector that was set by agreement with VASP.", "r²SCAN puts the magnetic metals Cr, Fe and Co too low in energy beside many of their compounds, so one that has been made can seem unstable, most of all where that element is among its competing phases.", "r²SCAN can give a metal moments that are too large, or that the real one lacks, and can choose the wrong order."], "values": {"filled_shells": {"Tb 5d": {"electrons_per_atom": 2.2, "centre_eV": -2.35, "lower_mark_eV": -7.2, "upper_mark_eV": -0.6}, "Fe 3d": {"electrons_per_atom": 6.7, "centre_eV": -2.33, "lower_mark_eV": -4.3, "upper_mark_eV": -0.6}, "B 2p": {"electrons_per_atom": 2.5, "centre_eV": -4.53, "lower_mark_eV": -9.1, "upper_mark_eV": -1.5}}, "states_at_the_fermi_level_per_eV_per_atom": 0.28, "mean_states_per_eV_per_atom_in_ranges_from_the_fermi_level": {"−1.5 to 0 eV": 0.64, "−0.3 to 0 eV": 0.3, "0 to 0.3 eV": 0.32, "0 to 1.5 eV": 0.45}, "shares_at_the_fermi_level_percent": {"Fe 3d": 44, "Tb 5d": 33, "B 2p": 12, "the rest": 11}, "states_at_the_fermi_level_per_eV_per_atom_of_its_element": {"Tb 5d": 0.3, "Fe 3d": 0.53, "B 2p": 0.072}}, "structure": {"cell": {"a": 9.282, "b": 5.335, "c": 7.558, "beta": 105.34}, "sites": [["Tb", "4i", 0.2253, 0, 0.77], ["Tb", "4i", 0.4433, 0, 0.2313], ["Fe", "2a", 0, 0, 0], ["Fe", "4i", 0.1277, 0, 0.3322], ["B", "4h", 0, 0.1678, 0.5], ["B", "8j", 0.1668, 0.3339, 0.5012]], "relaxed_in": "r²SCAN", "starting_structure": "a calculated one from the Materials Project"}, "ground_state": {"method": "r²SCAN", "program": "our DFT code", "energy_above_hull_meV_per_atom": 70, "magnetic_order_without_4f_moments": "antiferromagnetic"}, "notes_on_the_results": {"notes": ["Within 1.5 eV of the Fermi level the density of states, per eV and atom and averaged over about 0.1 eV, is highest (0.83) at −1.05 eV. Within 1.5 eV of the Fermi level it is lowest (0.28) at the Fermi level.", "The remaining notes are on the crystal's structure and ground state.", "The crystal's relaxation began in space group R-3m with 13 atoms in the primitive cell, and didn't keep that symmetry."]}, "run_times": {"this_property": ["Our DFT code, r²SCAN single point with density of states (26 atoms, 196 k-points, 1,352-point k-mesh for the density of states, spin-polarised): 3.3 min on 16 vCPUs (AMD EPYC)."]}}